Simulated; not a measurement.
{"formula": "NaNdSe2", "space_group": "R-3m", "property": "orbital make-up of the electronic states", "method": {"name": "r²SCAN+rVV10, with Löwdin's projections of the states", "program": "our DFT code", "known_error": "In our tests on 61 crystals, our DFT code and VASP agreed within 0.05 eV on a centre and 1 point on a share nine times in ten, but another choice of orbitals often changes a share by 10 to 60% of itself, and typically moves a centre by 0.1 eV, or by 0.3 for an early metal's d and 0.7 for a metal's p."}, "notes": ["Our DFT code projects the states on free atoms' orbitals, made orthogonal by Löwdin's method, and our own script averages over energy, so counts and shares are approximate.", "A shell's centre is the mean energy of the middle 80% of its filled states, over all its element's atoms, and its marks are the means around their 10% and 90% points. Its count includes its share of the bonds, so a formally empty shell has one too.", "Energies are from the valence-band top, and states are counted down to −17 eV. A shell may have gaps between its marks, so its centre is a mean and needn't be a level. Weight in a distant band can pull a mark far out, and the centre too.", "The shares of the highest filled and the lowest empty state are means over any states that are degenerate with them. Those within 0.3 eV can differ, since a flatter band nearby can outweigh that state.", "The rest of the states lies in shells that aren't named, such as most elements' outer s, or in no orbital, as between the atoms. Most metals' empty p shells aren't projected on, so their neighbours' counts and shares take in part of that weight.", "The d shell of Nd is wide enough to take in part of the neighbours' states, so its weight in the filled states can be too high.", "These states are calculated without spin–orbit coupling, which would split Se 4p.", "The remaining notes are on the crystal's structure and ground state.", "Nd is calculated as trivalent, with its 4f electrons held in the core, so their moment and levels are left out. Its PAW file is pslibrary's, regenerated with an added f projector that was set by agreement with VASP.", "The gap in r²SCAN+rVV10 is usually too narrow, but the 4f levels that are left out, above all Pr's and Tb's, can really lie inside a wide gap, and make the real one narrower still."], "values": {"filled_shells": {"Nd 5d": {"electrons_per_atom": 1.8, "centre_eV": null, "lower_mark_eV": null, "upper_mark_eV": -1.0}, "Se 4p": {"electrons_per_atom": 4.9, "centre_eV": -1.45, "lower_mark_eV": -2.5, "upper_mark_eV": -0.5}}, "shares_within_0.3_eV_of_the_valence_band_top_percent": {"Se 4p": 96, "Nd 5d": 2, "the rest": 2}, "shares_within_0.3_eV_of_the_conduction_band_bottom_percent": {"Nd 5d": 81, "Se 4p": 10, "the rest": 9}, "shares_of_the_highest_filled_state_percent": {"Se 4p": 99, "the rest": 1}, "shares_of_the_lowest_empty_state_percent": {"Nd 5d": 83, "Se 4p": 8, "the rest": 9}}, "structure": {"cell": {"a": 4.248, "c": 20.638}, "sites": [["Na", "3a", 0, 0, 0], ["Nd", "3b", 0, 0, 0.5], ["Se", "6c", 0, 0, 0.2468]], "relaxed_in": "r²SCAN+rVV10", "starting_structure": "a calculated one from the Materials Project"}, "ground_state": {"method": "r²SCAN+rVV10", "program": "our DFT code", "energy_above_hull_meV_per_atom": 0, "magnetic_order_without_4f_moments": "none"}, "notes_on_the_results": {"notes": ["Part of Nd 5d lies far down, among the s bands, which pull its lower mark down to −9.6 eV, and can pull its centre too, which comes out at −2.40 eV, so neither is given as a value."]}, "run_times": {"this_property": ["Our DFT code, r²SCAN+rVV10 single point with density of states (4 atoms, 7×7×7 k-mesh, 15×15×15 k-mesh for the density of states): 10 s on 16 vCPUs (AMD EPYC)."]}}